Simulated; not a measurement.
{"formula": "K3BiAs6Se12", "space_group": "P-3", "property": "refractive index and optical absorption", "method": {"name": "r²SCAN+rVV10 by independent particles, moved to HSE06's gap, without excitons, local fields, phonons or spin–orbit coupling", "program": "dft", "known_error": "In our tests on 54 crystals with direct gaps over 1.2 eV, it missed the refractive index measured below the gap by 3% on average, while Abbe numbers were about a quarter too high, and absorption near the edge was often only half the measured."}, "notes": ["Local fields, which are strong in a molecule or a molecular ion, would lower the index most along its bonds, and can halve the birefringence. If p, d or f levels of Bi form a band edge, spin–orbit coupling mixes them, which can brighten a weak or forbidden transition, though not one that parity forbids, and can shrink the spread between polarisations.", "The onsets share the error of HSE06's gap. In our tests on 56 compounds of Tl, Pb or Bi, HSE06 without spin–orbit coupling missed the measured gap by 0.5 eV on average, and was usually too wide.", "The remaining notes are on the crystal's structure and ground state.", "Without spin–orbit coupling, the gap in r²SCAN+rVV10 of a compound of Pb, Bi or Po can be far wider than the real one, as it is in PbTe and Bi₂Te₃.", "With spin–orbit coupling a gap in r²SCAN+rVV10 is usually too narrow, so it needn't be nearer the real one than the gap without."], "caution": "Some of these results are doubtful; see the notes after them.", "values": {"refractive_index_at_long_wavelengths": 2.84, "electronic_permittivity": 8.09, "refractive_index_at_589_nm": 3.34, "refractive_index_at_589_nm_by_polarisation": {"across c": 3.49, "along c": 3.01}, "birefringence_at_long_wavelengths": 0.393, "birefringence_at_589_nm": 0.488, "abbe_number": null, "onset_of_direct_absorption_at_1_per_μm_eV": 2.25, "onset_above_band_gap_eV": 0.17, "onset_of_direct_absorption_at_10_per_μm_eV": 2.74, "direct_absorption_at_589_nm_per_μm": 0.21, "efficiency_of_an_ideal_solar_cell_0.5_μm_thick_by_direct_absorption_percent": 17.4}, "structure": {"cell": {"a": 9.752, "c": 7.622}, "sites": [["K", "1a", 0, 0, 0], ["K", "2d", "1/3", "2/3", 0.172], ["Bi", "1b", 0, 0, 0.5], ["As", "6g", 0.156, 0.4549, 0.6313], ["Se", "6g", 0.0635, 0.7861, 0.2808], ["Se", "6g", 0.0946, 0.629, 0.8062]], "relaxed_in": "r²SCAN+rVV10", "starting_structure": "a calculated one from the Materials Project"}, "ground_state": {"method": "r²SCAN+rVV10", "program": "dft", "energy_above_hull_meV_per_atom": 0, "magnetic_order": "none"}, "notes_on_the_results": {"notes": ["Every transition is moved up by 0.38 eV, which makes the least direct gap 2.08 eV, as in HSE06. That is also its band gap.", "The transition across r²SCAN+rVV10's least direct gap, at A, is weak: its Kane energy 2|p|²/m is 0.72 eV, as a mean over polarisations (0.00 across c and 2.1 along c). The first transition at that point whose mean Kane energy is 1 eV or more lies 0.53 eV higher.", "Some polarisation reaches 1 per μm at 2.12 eV, and at 2.26 eV all of them do, a spread of 0.14 eV. By axis, it is first reached at 2.26 eV across c and 2.12 eV along c.", "Up to 9 eV, the mean ε₂, smoothed by 0.1 eV, has a peak of 16 at 3.4 eV.", "Light of 589 nm lies above the direct gap, so the index there is the real part of a complex one, which we haven't tested and which can change fast with the wavelength. The mean index rises by 0.5155 from 656 to 486 nm, for an Abbe number of 4.5, which doesn't count, since the crystal absorbs at or near those wavelengths.", "Sunlight (AM1.5G) offers 12.9 mA/cm² above the band gap of 2.08 eV, of which a film 500 nm thick on a mirror, with no reflection at its front, absorbs 10.6. With only the radiative loss of a perfect absorber with that gap, a film's efficiency would be 17.4%.", "Spin–orbit coupling, which is left out, narrows the least direct gap by 0.27 eV, and may move the onsets by as much. The absorption at 589 nm could then be much stronger.", "The remaining notes are on the crystal's structure and ground state.", "The ground state's band edges weren't searched for again with spin–orbit coupling, so its gap with that may be too wide."]}, "run_times": {"this_property": ["HSE06 single point with band energies (22 atoms, 18 k-points, bands at 5 k-points): 56 s on 16 vCPUs (AMD EPYC).", "r²SCAN+rVV10 single point with independent-particle optics (22 atoms, 36 k-points, 273 bands, k·p interpolation between the k-points): 43 s on 16 vCPUs (AMD EPYC).", "r²SCAN+rVV10 single point with independent-particle optics (22 atoms, 36 k-points, 1 k-point for the optics, 41 empty bands): 32 s on 16 vCPUs (AMD EPYC).", "Together these used 35 vCPU-minutes."]}}